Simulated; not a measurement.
{"formula": "Y4SiN3", "space_group": "P6_3/mmc", "property": "relaxed structure and formation energy", "method": {"name": "r²SCAN", "program": "dft", "known_error": "On compounds other than oxides and halides in our tests, it missed measured formation enthalpies by 0.06 eV per atom and volumes by 1.6% on average. Its competing phases and elements may have used any of our builds. Put on one zero, their energies agreed within 0.13 meV per atom in nine of ten, but about one magnetic run in fifty ended in another state."}, "notes": ["A learned potential took the relaxation's first steps, and DFT finished it. No distortion of lower symmetry was looked for, except any that an order of spins or orbitals brings, so the crystal may be unstable against one.", "The hull is built from a list of measured and predicted phases of these elements, in the same method. Most of those were relaxed by a learned potential and then loosely by DFT, which in a few left the potential's cell as it was.", "In our tests the cohesive energies of 22 transition metals missed by 0.4 eV per atom on average, and a compound carries its elements' errors in proportion.", "The states at the Fermi level are averaged over about 0.1 eV.", "A label such as Y1 counts that element's sites, in the structure's order.", "The formation energy is relative to hcp Y (ferromagnetic in r²SCAN, unlike the real metal; the moments lower that metal by about 40 meV per Y atom), diamond Si and N₂ molecules.", "Our list of phases has no other structure of this formula, so none was compared."], "values": {"formation_energy_eV_per_atom": -1.58, "energy_above_hull_meV_per_atom": 115, "cohesive_energy_eV_per_atom": 6.02, "band_gap_eV": 0.0, "states_at_fermi_level_per_eV_per_atom": 0.14, "unenhanced_sommerfeld_coefficient_mJ_per_K2_per_mol_of_atoms": 0.33, "density_g_per_cm3": 5.27, "volume_Å3_per_atom": 16.78, "magnetic_order": "none", "dimensions_of_bonding": 3, "is_polar": false, "nearest_neighbours_Å": {"Y–N": 2.38, "Y–Si": 3.01}, "neighbours": {"Y1": "3 N at 2.38 Å, 3 Si at 3.01 Å and 9 Y (3 at 3.42 and 6 at 3.49 Å)", "Y2": "6 N (3 at 2.44 and 3 at 2.50 Å) and 12 Y (3 at 3.41, 3 at 3.42 and 6 at 3.49 Å) [YN₆ octahedron]", "Si": "6 Y at 3.01 Å [distorted trigonal prism]", "N1": "6 Y at 2.44 Å", "N2": "6 Y (3 at 2.38 and 3 at 2.50 Å)"}, "shortest_distances_of_other_pairs_Å": {"Si–Si": 3.49}, "lowest_mixture_of_other_formulas": [{"formula": "YN", "space_group": "Fm-3m", "share_of_atoms": 0.75, "formation_energy_eV_per_atom": -1.959, "structure_is_from": "the Materials Project"}, {"formula": "YSi", "space_group": "Cmcm", "share_of_atoms": 0.25, "formation_energy_eV_per_atom": -0.9, "structure_is_from": "the Materials Project"}], "energy_above_that_mixture_meV_per_atom": 115}, "structure": {"cell": {"a": 3.486, "c": 25.508}, "sites": [["Y", "4e", 0, 0, 0.1624], ["Y", "4f", "1/3", "2/3", 0.054], ["Si", "2c", "1/3", "2/3", 0.25], ["N", "2a", 0, 0, 0], ["N", "4f", "1/3", "2/3", 0.6125]], "relaxed_in": "r²SCAN", "before_relaxation": {"source": "a calculated one from the Open Quantum Materials Database", "space_group": "P6_3/mmc", "cell": {"a": 3.48, "c": 25.526}, "sites": [["Y", "4e", 0, 0, 0.1627], ["Y", "4f", "1/3", "2/3", 0.0542], ["Si", "2c", "1/3", "2/3", 0.25], ["N", "2a", 0, 0, 0], ["N", "4f", "1/3", "2/3", 0.6129]]}}, "notes_on_the_results": {"notes": ["Through its 3 N, Y1 shares edges with 3 Y, and corners with 9 Y (Y–N–Y 94 to 176°). Through its 6 N, Y2 shares edges with 12 Y, and corners with 6 Y (Y–N–Y 176 to 180°). That count leaves out Si.", "No lower state came from starting with parallel spins."]}, "run_times": {"relaxation_and_ground_state": ["The learned potential PET-MAD, first guess at the structure, which DFT may not use (16 atoms): 17 s on 4 vCPUs (AMD EPYC).", "r²SCAN single point, 5 runs (16 atoms): from 11 s (200 k-points, light settings) to 23 s (200 k-points, spin-polarised, light settings) on 4 vCPUs (AMD EPYC), summing to 81 s.", "r²SCAN relaxation (16 atoms, 242 k-points, 5 steps): 16 s on 16 vCPUs (AMD EPYC).", "r²SCAN single point with band energies (16 atoms, 242 k-points, bands at 104 k-points): 11 s on 16 vCPUs (AMD EPYC).", "Together these used 14 vCPU-minutes."]}}